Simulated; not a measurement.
{"formula": "SiC", "space_group": "F-43m", "property": "a dopant's or impurity's charge states, levels and formation energy", "of": {"defect": "interstitial Pd"}, "series": ["Guests between the atoms in SiC (F-43m)", "Pd between the atoms in different crystals"], "results": {"r²SCAN": {"method": {"name": "r²SCAN supercell at one k-point, searched from several starting structures in PBEsol, with more supplied afterwards, corrected for its size, and set against HSE06's band edges, with the energies of the states that are stable or nearly so from a larger supercell of 144 atoms", "program": "VASP 6.6.1 for the supercells and the alignment of the band edges, and our DFT code for the host's permittivities, gap in HSE06 and competing phases, with our own scripts for the search, the relaxations and the size correction", "known_error": "As it's run here, against 10 measured levels of interstitials (all in Si or Ge), this method was 0.08 eV off on average, or 7% of the gap (18% at worst), where guessing mid-gap is 27% off. Any that it didn't find in the gap (2) count as at its edge. That passed our mark. As it's run here, against 33 measured levels of 4d and 5d metals on a site (21 in Si or Ge), this method was 0.18 eV off on average, or 14% of the gap (35% at worst), and mostly too high, where guessing mid-gap is 26% off. Any that it didn't find in the gap (5) count as at its edge. That passed our mark. The tests of the method as it's run here weren't blind: the calculation, and our rules for which values count, were refined after results on those cases had been seen, though nothing was fitted to them. Formation energies were checked only for 8 interstitial 3d metals in Si, and were 0.43 eV (16%) from measured ones on average, and mostly too low.", "formation_energies": "They are VASP's, all lowered by 0.07 eV, which is our DFT code's difference from it on single points at a charge of +1, each with its own elements. That is because VASP's PAW files here are lighter."}, "values": {"host_band_gap_in_HSE06_eV": 2.23, "stable_charges": [2, 1, 0], "further_charges_may_be_stable": true, "transition_levels": [{"charges": "+2/+1", "above_valence_band_eV": 0.45, "below_conduction_band_eV": 1.77}, {"charges": "+1/0", "above_valence_band_eV": 1.13, "below_conduction_band_eV": 1.09}], "formation_energy_with_fermi_level_at_valence_band_top_eV": {"+4": 6.97, "+3": 6.91, "+2": 6.89, "+1": 7.34, "0": 8.47}, "formation_energy_with_fermi_level_in_mid_gap_eV": 8.45, "growth_for_these_energies": {"favours_the_defect": "most", "chemical_potentials_from_elements_at_0_K_eV": {"Pd": -0.73}, "in_equilibrium_with": ["elemental C", "solid Pd₂Si from the Materials Project"]}, "unpaired_electrons": {"+2": 0, "+1": 1, "0": 0}, "capture_of_a_carrier": {"charge_before": 0, "captures": "hole", "zero_phonon_line_eV": 1.13, "relaxation_energy_eV": null, "mean_phonon_energy_meV": null, "huang_rhys_factor": null, "classical_barrier_to_nonradiative_capture_eV": null, "emission_peak_if_radiative_eV": null, "emission_width_at_300_K_eV": null}}, "bader_charges": {"method": "Bader's partition of r²SCAN's density in our DFT code, on VASP's structures and spins, in units of e. They are usually much smaller than formal charges.", "by_the_cell's_charge": {"+2": {"guest": -0.53, "nearest_neighbours": [{"element": "Si", "count": 2, "mean_charge": 2.75, "in_the_perfect_crystal": 2.89}, {"element": "C", "count": 3, "mean_charge": -2.29, "in_the_perfect_crystal": -2.89}]}, "+1": {"guest": -0.55, "nearest_neighbours": [{"element": "Si", "count": 4, "mean_charge": 2.81, "in_the_perfect_crystal": 2.89}, {"element": "C", "count": 4, "mean_charge": -2.53, "in_the_perfect_crystal": -2.89}]}, "0": {"guest": -0.59, "nearest_neighbours": [{"element": "Si", "count": 6, "mean_charge": 2.79, "in_the_perfect_crystal": 2.89}, {"element": "C", "count": 4, "mean_charge": -2.62, "in_the_perfect_crystal": -2.89}]}}}, "second_code": {"method": "Our DFT code repeated the stable states in r²SCAN as single points on VASP's structures and spins, with its own PAW files and its own energies of the elements. It then searched each for a lower electronic state, with the spin free and the atoms held. The structures, the band edges, any change in a larger supercell and any hydrogen-like estimate are taken from the first calculation, so those aren't checked.", "levels_above_valence_band": {"(+2/+1)": {"VASP_eV": 0.45, "dft_eV": 0.45, "difference_as_percent_of_the_gap": -0.3}, "(+1/0)": {"VASP_eV": 1.13, "dft_eV": 1.1, "difference_as_percent_of_the_gap": -1.3}}, "formation_energy_from_the_elements_in_mid_gap": {"VASP_eV": 7.79, "dft_eV": 7.72, "difference_as_percent": -0.9}, "search_by_charge": {"+2": "It found no state more than 0.05 eV lower.", "+1": "It found no state more than 0.05 eV lower.", "0": "It found no state more than 0.05 eV lower."}}, "g0w0": {"method": "Our DFT code ran G₀W₀ from r²SCAN, without spin–orbit coupling, on the host's own cell, with a k-mesh of 6×6×6, and on the defect's closed shells, with the supercell's 72 sites and one k-point. A closed shell's quasiparticle gives the level with the atoms held, and our own code corrects that for the cell's size, taking its charge as a point. VASP's energy of the relaxation that follows is added where an electron leaves, and subtracted where one arrives. A level that takes several electrons at once is the mean of its steps. These levels weren't converged in the cell's size or checked against measurements, and a d or f level can depend strongly on the functional from which G₀W₀ starts.", "host's_gap_eV": 2.59, "levels": {"(+2/+1)": {"r²SCAN's_level_as_percent_of_HSE06's_gap": 20, "G₀W₀'s_level_above_its_valence_band_eV": 0.48, "as_percent_of_its_gap": 19, "steps": [{"from_charge": 2, "to_charge": 1, "G₀W₀'s_level_with_the_atoms_held_eV": 1.06, "r²SCAN's_relaxation_energy_eV": 0.59, "change_in_a_larger_supercell_eV": 0.02}]}, "(+1/0)": {"r²SCAN's_level_as_percent_of_HSE06's_gap": 51, "G₀W₀'s_level_above_its_valence_band_eV": 0.96, "as_percent_of_its_gap": 37, "steps": [{"from_charge": 0, "to_charge": 1, "G₀W₀'s_level_with_the_atoms_held_eV": 0.23, "r²SCAN's_relaxation_energy_eV": 0.68, "change_in_a_larger_supercell_eV": 0.05, "doubt": "With the atoms held in the first supercell, the carrier may be mixed with its band, so this relaxation energy isn't settled, and the level is less sure."}]}}}}, "HSE06": {"method": {"name": "HSE06 supercell at one k-point, with the atoms relaxed from where r²SCAN left them after a search in PBEsol, and from the structures that were supplied afterwards, and corrected for its size, with r²SCAN's changes of energy in a larger supercell of 144 atoms", "program": "Our DFT code, after the semilocal runs in VASP 6.6.1, with our own scripts for the search, the relaxations and the size correction", "known_error": "As it's run here, against 9 measured levels of interstitials (all in Si or Ge), this method was 0.13 eV off on average, or 12% of the gap (28% at worst), where guessing mid-gap is 26% off. Any that it didn't find in the gap (2) count as at its edge. That missed our pass mark, since it lacked over a fifth of the levels. It gave no value for 1 more. As it's run here, against 33 measured levels of 4d and 5d metals on a site (21 in Si or Ge), this method was 0.12 eV off on average, or 10% of the gap (32% at worst), and mostly too high, where guessing mid-gap is 26% off. Any that it didn't find in the gap (6) count as at its edge. That passed our mark. The tests of the method as it's run here weren't blind: the calculation, and our rules for which values count, were refined after results on those cases had been seen, though nothing was fitted to them."}, "values": {"host_band_gap_eV": 2.23, "stable_charges": [2, 1, 0], "further_charges_may_be_stable": true, "transition_levels": [{"charges": "+2/+1", "above_valence_band_eV": 0.32, "below_conduction_band_eV": 1.91}, {"charges": "+1/0", "above_valence_band_eV": 0.88, "below_conduction_band_eV": 1.34}], "capture_of_a_carrier": {"charge_before": 1, "captures": "electron", "zero_phonon_line_eV": 1.34, "relaxation_energy_eV": 0.6, "mean_phonon_energy_meV": 56, "huang_rhys_factor": null, "classical_barrier_to_nonradiative_capture_eV": 0.23, "emission_peak_if_radiative_eV": 0.75, "emission_width_at_300_K_eV": 0.48}}}, "DD-RSH-CAM": {"method": {"name": "DD-RSH-CAM supercell at one k-point, with the atoms relaxed from where r²SCAN left them after a search in PBEsol, and from the structures that were supplied afterwards, and corrected for its size, with r²SCAN's changes of energy in a larger supercell of 144 atoms", "program": "Our DFT code, after the semilocal runs in VASP 6.6.1, with our own scripts for the search, the relaxations and the size correction", "known_error": "As it's run here, against 9 measured levels of interstitials (all in Si or Ge), this method was 0.23 eV off on average, or 20% of the gap (54% at worst), and mostly too high, where guessing mid-gap is 26% off. Any that it didn't find in the gap (2) count as at its edge. That missed our pass mark, since it lacked over a fifth of the levels. It gave no value for 1 more. As it's run here, against 31 measured levels of 4d and 5d metals on a site (21 in Si or Ge), this method was 0.17 eV off on average, or 13% of the gap (32% at worst), and mostly too high, where guessing mid-gap is 25% off. Any that it didn't find in the gap (6) count as at its edge. That passed our mark. It gave no value for 2 more. The tests of the method as it's run here weren't blind: the calculation, and our rules for which values count, were refined after results on those cases had been seen, though nothing was fitted to them."}, "values": {"host_band_gap_eV": 2.44, "stable_charges": [2, 1, 0], "further_charges_may_be_stable": true, "transition_levels": [{"charges": "+2/+1", "above_valence_band_eV": 0.47, "below_conduction_band_eV": 1.97}, {"charges": "+1/0", "above_valence_band_eV": 1.07, "below_conduction_band_eV": 1.37}], "capture_of_a_carrier": {"charge_before": 1, "captures": "electron", "zero_phonon_line_eV": 1.37, "relaxation_energy_eV": 0.57, "mean_phonon_energy_meV": 58, "huang_rhys_factor": null, "classical_barrier_to_nonradiative_capture_eV": 0.28, "emission_peak_if_radiative_eV": 0.8, "emission_width_at_300_K_eV": 0.48}}}}, "agreement": "The functionals r²SCAN, HSE06 and DD-RSH-CAM agree that this defect can turn positive (a donor level), and that it is stable at a charge of +2, +1 and 0. A level counts here however deep it is, and needn't dope the crystal. Further charges may be stable in each. Of the levels that can be compared, (+1/0) differs most: r²SCAN, HSE06 and DD-RSH-CAM put it 51%, 39% and 44% of the way up their gaps, and differ by 12% of the gap. These results aren't independent: they share the structures that were supplied, the hybrids otherwise start from r²SCAN's structures and spins, or from each other's, and try no other charge, and r²SCAN takes HSE06's band edges.", "formation_energy_from_the_elements_in_mid_gap": {"about": "The guest comes from its element at 0 K, and any atom that it replaces returns to its own, so no compound limits their chemical potentials. The Fermi level is in the middle of HSE06's gap, and each method has its own lowest charge there. The elements have r²SCAN's structures and magnetic orders in each method, but for weak moments and moves worth under 0.05 eV, and any change that r²SCAN found in a larger supercell is added in each. Unless it's noted otherwise, the r²SCAN and rev-vdW-DF2 values are VASP's, shifted by our DFT code's difference from it on single points in r²SCAN. The HSE06 value comes from the same code and supercells as its levels, with no dispersion forces. The rev-vdW-DF2 value comes from single points in VASP on r²SCAN's structures and spins, at each charge within 0.5 eV of the lowest in r²SCAN. HSE06's and rev-vdW-DF2's formation energies haven't been checked against measurements. The charge in mid-gap is +1 in r²SCAN, 0 in HSE06, 0 in rev-vdW-DF2. HSE06's value rests on elemental Pd, and a hybrid is poorly suited to a metal with partly filled d bands.", "r²SCAN": {"program": "VASP, shifted towards our DFT code", "charge": 1, "energy_eV": 7.72}, "HSE06": {"program": "our DFT code", "charge": 0, "energy_eV": 7.2, "by_charge_with_fermi_level_at_valence_band_top_eV": {"+2": 6.0, "+1": 6.31, "0": 7.2}}, "rev-vdW-DF2": {"program": "VASP, shifted towards our DFT code", "charge": 0, "energy_eV": 7.53}, "agreement": {"on_the_sign": "they agree", "spread_eV": 0.52, "spread_as_percent_of_the_mean_size": 7}}, "explaining_quantities": {"about": "These are for the first supercell, and the charges that came out stable, except those whose energy is only an estimate. Each functional relaxes from the last one's structure, and stops once it's predicted to gain under 8 meV more (16 in r²SCAN, after its first step), so distances may be a few hundredths of an Å off its own minimum, or still the last one's. One k-point can split bonds that should be equal, by as much as 6% for a soft centre in a narrow gap, and so a splitting of that size doesn't show a real distortion. A guest's move off its site may be false too. Orbitals are Kohn–Sham ones at the supercell's one k-point, which misses the band edges, and count from that functional's own valence-band top with no correction for the cell's charge, so they aren't transition levels. The nearest atoms needn't all be bonded.", "host_band_edges_on_r²SCAN's_structure_with_the_mean_potentials_aligned": {"r²SCAN": {"valence_band_top_eV": 0.0, "conduction_band_bottom_eV": 1.72}, "HSE06": {"valence_band_top_eV": -0.49, "conduction_band_bottom_eV": 1.74}}, "host_static_permittivity_in_r²SCAN_principal_values": [9.9, 9.9, 9.9], "r²SCAN": {"moments_and_shares": "within VASP's atomic spheres", "by_charge": {"+2": {"nearest_atoms_Å": {"C": [1.88, 2.14, 2.16], "Si": [2.17, 2.18]}, "largest_move_of_a_host_atom_Å": 0.61, "the_cell's_moment_μB": 0, "highest_filled_orbital": {"eV": -0.2, "percent_on_the_guest": 11}, "lowest_empty_orbital": {"eV": 0.99, "percent_on_the_guest": 29}}, "+1": {"nearest_atoms_Å": {"C": [1.98, 2.03, 2.22, 2.24], "Si": [2.14, 2.31, 2.32, 2.41, 2.43]}, "largest_move_of_a_host_atom_Å": 0.51, "the_cell's_moment_μB": 1, "moment_on_the_guest_μB": 0.14, "highest_filled_orbital": {"eV": 0.31, "percent_on_the_guest": 24}, "lowest_empty_orbital": {"eV": 1.19, "percent_on_the_guest": 27}}, "0": {"nearest_atoms_Å": {"C": [2.08, 2.08, 2.08, 2.1], "Si": [2.3, 2.3, 2.31, 2.32, 2.32, 2.32]}, "largest_move_of_a_host_atom_Å": 0.2, "the_cell's_moment_μB": 0, "highest_filled_orbital": {"eV": 0.2, "percent_on_the_guest": 18}, "lowest_empty_orbital": {"eV": 2.61, "percent_on_the_guest": 14}}}}, "HSE06": {"moments_and_shares": "Hirshfeld's and Voronoi's, in our DFT code", "by_charge": {"+2": {"nearest_atoms_Å": {"C": [1.86, 2.12, 2.14], "Si": [2.19, 2.19]}, "largest_move_of_a_host_atom_Å": 0.6, "the_cell's_moment_μB": 0, "highest_filled_orbital": {"eV": -0.21, "percent_on_the_guest": 5}, "lowest_empty_orbital": {"eV": 1.71, "percent_on_the_guest": 17}}, "+1": {"nearest_atoms_Å": {"C": [1.96, 2.02, 2.21, 2.22], "Si": [2.15, 2.31, 2.32, 2.41, 2.43]}, "largest_move_of_a_host_atom_Å": 0.51, "the_cell's_moment_μB": 1, "moment_on_the_guest_μB": 0.15, "highest_filled_orbital": {"eV": 0.31, "percent_on_the_guest": 12}, "lowest_empty_orbital": {"eV": 1.76, "percent_on_the_guest": 14}}, "0": {"nearest_atoms_Å": {"C": [2.07, 2.07, 2.07, 2.08], "Si": [2.3, 2.3, 2.31, 2.32, 2.32, 2.32]}, "largest_move_of_a_host_atom_Å": 0.19, "the_cell's_moment_μB": 0, "highest_filled_orbital": {"eV": 0.2, "percent_on_the_guest": 10}, "lowest_empty_orbital": {"eV": 3.13, "percent_on_the_guest": 3}}}}, "DD-RSH-CAM": {"moments_and_shares": "Hirshfeld's and Voronoi's, in our DFT code", "by_charge": {"+2": {"nearest_atoms_Å": {"C": [1.86, 2.13, 2.15], "Si": [2.18, 2.19]}, "largest_move_of_a_host_atom_Å": 0.61, "the_cell's_moment_μB": 0, "highest_filled_orbital": {"eV": -0.23, "percent_on_the_guest": 5}, "lowest_empty_orbital": {"eV": 2.04, "percent_on_the_guest": 16}}, "+1": {"nearest_atoms_Å": {"C": [1.96, 2.02, 2.22, 2.23], "Si": [2.14, 2.31, 2.32, 2.41, 2.43]}, "largest_move_of_a_host_atom_Å": 0.51, "the_cell's_moment_μB": 1, "moment_on_the_guest_μB": 0.15, "highest_filled_orbital": {"eV": 0.28, "percent_on_the_guest": 11}, "lowest_empty_orbital": {"eV": 2.09, "percent_on_the_guest": 13}}, "0": {"nearest_atoms_Å": {"C": [2.07, 2.07, 2.07, 2.08], "Si": [2.3, 2.3, 2.3, 2.32, 2.32, 2.32]}, "largest_move_of_a_host_atom_Å": 0.19, "the_cell's_moment_μB": 0, "highest_filled_orbital": {"eV": 0.17, "percent_on_the_guest": 9}, "lowest_empty_orbital": {"eV": 3.37, "percent_on_the_guest": 3}}}}}, "structure": {"host": {"relaxed_in": "r²SCAN", "relaxed_by": "our DFT code", "cell": {"a": 4.357}, "sites": [["Si", "4a", 0, 0, 0], ["C", "4c", 0.25, 0.25, 0.25]], "starting_structure": "a measured one from the Crystallography Open Database"}, "defect_in_r²SCAN": {"supercell_vectors_Å": [[0.0, -4.357, 8.713], [8.713, 0.0, 4.357], [-4.357, 8.713, 0.0]], "the_16_nearest_atoms_from_the_guest_by_charge_Å": {"+2": [["C", 1.59, 0.73, -0.68], ["C", -1.29, -1.57, -0.66], ["C", -1.26, 0.71, 1.6], ["Si", -0.32, -0.59, -2.07], ["Si", -0.29, 2.08, 0.6], ["C", 1.02, -1.51, 1.54], ["Si", 2.33, -0.48, 0.5], ["Si", -2.41, -0.4, 0.44], ["Si", -0.11, -2.64, 0.44], ["Si", -0.09, -0.4, 2.68], ["C", -1.25, 0.71, -2.92], ["C", -1.24, 2.94, -0.69], ["Si", -2.3, 1.79, -1.75], ["C", 0.99, -1.52, -2.9], ["Si", 2.21, 1.89, -1.87], ["C", 1.01, 2.92, 1.54]], "+1": [["C", -0.52, 1.36, 1.33], ["C", -0.75, -1.32, -1.35], ["Si", -2.1, -0.28, -0.31], ["C", 1.56, -1.2, 1.03], ["C", 1.54, 1.06, -1.23], ["Si", 0.43, -0.05, 2.27], ["Si", 0.43, 2.28, -0.09], ["Si", 0.39, -2.37, -0.11], ["Si", 0.38, -0.08, -2.39], ["Si", 2.64, -0.07, -0.11], ["C", -2.95, -1.2, 1.0], ["C", -2.96, 1.03, -1.23], ["C", -0.72, -1.16, 3.2], ["C", -0.71, 3.22, -1.2], ["Si", -1.79, -2.24, 2.08], ["C", -0.72, -3.35, 1.01]], "0": [["C", 1.19, 1.18, -1.23], ["C", 1.19, -1.23, 1.19], ["C", -1.23, 1.19, 1.19], ["C", -1.22, -1.21, -1.2], ["Si", -0.01, 2.3, -0.02], ["Si", 2.3, -0.02, -0.02], ["Si", -0.01, -0.01, 2.31], ["Si", -0.02, -0.02, -2.32], ["Si", -0.02, -2.32, 0.0], ["Si", -2.32, -0.01, 0.0], ["C", 1.1, 3.27, 1.09], ["C", 3.28, 1.09, 1.09], ["C", 1.1, 1.1, 3.28], ["C", 3.28, -1.13, -1.12], ["C", -1.12, 3.28, -1.12], ["C", 1.08, -1.13, -3.3]]}}}, "notes": {"on all the methods": ["Charges from +4 to 0 were calculated, in a supercell of 72 atoms whose images lie 9.7 Å apart. There, at one mean-value k-point, away from Γ, VASP relaxed 58 defect structures with PBEsol, and then, with r²SCAN, the best at each charge that the defect held. A relaxation stops, often at its first step in the second functional, once it is predicted to gain under 4 meV more in the first or 8 meV in the second (16 after its first step), and that gain is counted. One that runs out of steps may have up to 50 meV left. The size correction (after Kumagai and Oba) uses a static permittivity of 9.9. Of the structures in PBEsol, 28 began from random places, at charges of +2, +1 and 0. Where PBEsol left other forms near the best there, the lowest few were relaxed in r²SCAN too. Last, six in PBEsol began from the best structure of a nearby charge. That stage, with its finds carried to nearby charges, lowered the first supercell's own state by 0.06 eV at +2. After all that, two more structures were supplied, since other runs of ours suggested a lower state or a further stable charge. At +4 and +3 there were two that we had reached by relaxations, at this charge or others, from a structure that our searches by DFT had found for another guest in this crystal. Each was relaxed in r²SCAN in the first supercell and, if it was sound there, in the larger one, which decides. That lowered r²SCAN's own state by 0.94 eV at +4 and 0.64 eV at +3. Each form that we had reached so was also tried in PBEsol at any nearby charge where it seemed promising, and only the best were supplied.", "But for what was supplied, only its likeliest places and some random ones were calculated, so a lower one may have been missed.", "A guest that takes a host atom's site, and leaves that atom between the others, can count as this defect too, but the search often misses such forms. The values aren't compared with those of the two as separate defects, which may cost less.", "Only the nearest neighbours are listed, so longer bonds may be left out.", "Every value leaves out spin–orbit coupling, which in r²SCAN hardly changes the host's gap.", "The host was relaxed with its symmetry kept. On a coarser k-mesh that both codes took, VASP's gap with the supercell's PAW files differs from our DFT code's in HSE06 by +0.004 eV (+0.2%), and in DD-RSH-CAM by +0.025 eV (+1.0%).", "DD-RSH-CAM's share of exact exchange comes from the electronic permittivity in r²SCAN, and wasn't made self-consistent. Fitted to the screening in the random-phase approximation on r²SCAN's bands, its inverse range is 1.45 Å⁻¹.", "The search can still miss a lower structure. In 91 settled defects of a random sample, twelve further random starting structures at each charge that they held lowered the least energy at some Fermi level by over 0.1 eV in 11, in r²SCAN's first supercell. The median of those falls was 0.4 eV (17% of the gap), and the largest 1.9 eV. Counting unstable charges too, 27 of 424 states fell by over 0.1 eV. This record's values include no such further random structures.", "At a charge of +2, the stage with random starts replaced the search's earlier state, for a gain of under 0.5 eV. That earlier state didn't go on to any larger supercell or hybrid, where it could be the lower. ", "To scale any error here, 0.1 eV is 4.5% of this crystal's gap in HSE06. The tests and other runs of ours that the methods' notes cite mostly used earlier builds of the programs."], "on r²SCAN": ["Aligned by the mean electrostatic potential, HSE06's valence-band top lies 0.49 eV below r²SCAN's, and its conduction-band bottom 0.01 eV above r²SCAN's, whose gap is 1.72 eV with the supercell's settings. Unless it is said below, a deep level stays put while those edges move, so its depth changes by that edge's shift.", "With r²SCAN, VASP also relaxed the states that are stable or nearly so in a larger supercell, of 144 atoms whose images lie 12.7 Å apart, and corrected them likewise. That changed their energies by −0.14 eV at +4, −0.15 eV at +3, −0.08 eV at +2, −0.06 eV at +1 and −0.02 eV at 0. The results include those changes, while the structures and the relaxation that follows a capture are the first cell's. Any other charge takes the change of the nearest one that was repeated. Counting from the valence-band top, the first cell alone gave (+2/+1) at 0.43 eV; (+1/0) at 1.09 eV.", "At a charge of +2, it has 3 C at 1.88 to 2.16 Å and 2 Si at 2.18 Å. At a charge of +1, with one unpaired electron and 61% of the atoms' spin on one C and one Pd, it has 4 C at 1.98 to 2.24 Å and 4 Si at 2.14 to 2.41 Å. At a charge of 0, it has 4 C at 2.08 Å and 6 Si at 2.31 Å.", "At a charge of +4 it or the atoms near it can rearrange, but the best such structure that was found misses being stable by 0.08 eV where it comes nearest: it has 4 Si at 2.23 to 2.26 Å, and one C atom has moved 3.1 Å away from it, and two C have formed a bond of 1.28 Å.", "From its element at 0 K, whatever else that would form, it costs 0.73 eV less.", "At a charge of 0 the defect can capture a hole from the valence-band top, which frees 1.13 eV. The atoms then move, by 4.7 amu^½ Å in mass-weighted distance. Any error in HSE06's gap passes into these energies. With the atoms held, the captured hole's level lies near its band as the supercell's own run has that, which needn't be at the edge from which these energies count. So it may be mixed with that band's states, which would weaken the forces, and the relaxation energy, the phonons' energy, the Huang–Rhys factor, the barrier and any emission aren't settled. This isn't the light of a transition within Pd's own d or f shells, which wasn't calculated. In our tests of an earlier version of this method in GaN, emission peaks were 0.15 to 0.9 eV too low, or 4 to 26% of its gap.", "Where Pd has a partly filled d or f shell, its levels are less sure, since r²SCAN misplaces such a shell. No run was made at a negative charge, since the search stops where PBEsol shows no level of the defect's own for more electrons, so such a state isn't ruled out.", "At a charge of +3, where it isn't stable, the last carriers may be the band's own, which only so small a cell holds near the defect. The size correction reaches 4.0 eV in the first supercell, so the energy at a charge of +4 and +3 is less sure. The level (+2/+1) lies inside r²SCAN's own valence band, and would leave the gap if it moved with that edge to HSE06's.", "The chemical potentials rest on energies at 0 K in r²SCAN, by our DFT code, of the elements, the host and any competing phases, each relaxed within its symmetry and searched for lower magnetic states in small cells. Those phases were picked from lists of known and predicted crystals by earlier calculations and learned potentials' estimates, so one may have been missed. Unmeasured cells that seem to be only the host with a little of the guest weren't counted."], "on HSE06": ["Our DFT code then relaxed the perfect cell and seven of the defect's structures in HSE06, on the same lattice. The perfect cell's atoms hardly moved. The valence-band top is the perfect cell's highest level, moved by HSE06's step from its k-point to the true top, and the gap of 2.2 eV is HSE06's by our DFT code.", "At each structure's end our DFT code searched for a lower electronic state, with the net spin free. The atoms were held in that search, so it can miss a state that is lower only once they have moved. For the states that count it found none more than 0.03 eV lower.", "Last, this hybrid relaxed the defect straight from each supplied structure. At +4 and +3 that gave the state that counts, whose gain on relaxing is from there.", "With r²SCAN, VASP also relaxed the states that are stable or nearly so in a larger supercell, of 144 atoms whose images lie 12.7 Å apart, and corrected them likewise. That changed their energies by −0.14 eV at +4, −0.15 eV at +3, −0.08 eV at +2, −0.06 eV at +1 and −0.02 eV at 0. HSE06 wasn't run in that cell, and its energies at those charges are given the same changes. Any other charge takes the change of the nearest one that was repeated.", "As the Fermi level rises through the gap, the defect's charge goes from +2 to +1, then 0. (+2/+1) lies 0.32 eV above the valence-band top and 1.91 eV below the conduction-band bottom. (+1/0) lies 0.88 eV above the valence-band top and 1.34 eV below the conduction-band bottom. No negative state was found to be stable in the gap.", "Counting from the valence-band top, the study from r²SCAN's energies, in the same gap, has (+2/+1) at 0.45 eV; (+1/0) at 1.13 eV.", "At a charge of +2, it has 3 C at 1.86 to 2.14 Å and 2 Si at 2.19 Å. At a charge of +1, with one unpaired electron and 52% of the atoms' spin on one C and one Pd, it has 4 C at 1.96 to 2.22 Å and 3 Si at 2.15 to 2.32 Å. At a charge of 0, it has 4 C at 2.07 Å and 6 Si at 2.31 Å.", "At a charge of +4 it can rearrange, but the best such structure that was found misses being stable by 0.54 eV where it comes nearest: it has 4 Si at 2.23 to 2.26 Å, and one C atom has moved 3.0 Å away from it, and two C have formed a bond of 1.27 Å.", "The defect's own relaxation in HSE06 gained 0.04 eV at +4, 0.01 eV at +3, 0.02 eV at +2, 0.01 eV at +1 and 0.01 eV at 0.", "At a charge of +1 the defect can capture an electron from the conduction-band bottom, which frees 1.34 eV. The atoms then move, by 4.9 amu^½ Å in mass-weighted distance, and give 0.60 eV to phonons, so the emission peaks at 0.75 eV. Of that relaxation, 0.11 eV is the correction for the cell's size, mostly for the ions' polarisation beyond it. The motion and its forces are only those within the cell. By the forces that set off that motion, the phonons' mean energy is 56 meV. That makes the band 0.43 eV wide at half its height in the cold, and 0.48 eV at 300 K. The two states' parabolas cross 0.23 eV up, which is the classical barrier to capture without light. Any error in HSE06's gap passes into these energies. Stiff modes rule the phonons' mean energy, and far softer ones the atoms' motion, so that Huang–Rhys factor can't be trusted. This isn't the light of a transition within Pd's own d or f shells, which wasn't calculated. This hybrid's light, as it's calculated here, wasn't checked against measurement.", "Where Pd has a partly filled d or f shell, its levels are less sure, since its starting structures and spins come mostly from semilocal functionals, and a hybrid too can misplace such a shell. No run was made at a negative charge, since the search stops where PBEsol shows no level of the defect's own for more electrons, so such a state isn't ruled out.", "The search can miss holes that are trapped on separate anions, and the hybrid was given a further start for them only where its notes say so, on one choice of atoms. So a state with several holes may lie lower than any here, by some tenths of an eV or more, which would move or add levels on the valence band's side."], "on DD-RSH-CAM": ["Our DFT code then relaxed the perfect cell and seven of the defect's structures in DD-RSH-CAM, on the same lattice. The perfect cell's atoms hardly moved. The valence-band top is the perfect cell's highest level, moved by DD-RSH-CAM's step from its k-point to the true top, and the gap of 2.4 eV is DD-RSH-CAM's by our DFT code. DD-RSH-CAM's share of exact exchange falls from 100% at short range to 15% at long range, which is the inverse of the crystal's electronic permittivity, and is half way between at 0.3 Å.", "At each structure's end our DFT code searched for a lower electronic state, with the net spin free. The atoms were held in that search, so it can miss a state that is lower only once they have moved. For the states that count it found none more than 0.03 eV lower.", "Last, this hybrid relaxed the defect straight from each supplied structure. At +4 and +3 that gave the state that counts, whose gain on relaxing is from there.", "With r²SCAN, VASP also relaxed the states that are stable or nearly so in a larger supercell, of 144 atoms whose images lie 12.7 Å apart, and corrected them likewise. That changed their energies by −0.14 eV at +4, −0.15 eV at +3, −0.08 eV at +2, −0.06 eV at +1 and −0.02 eV at 0. DD-RSH-CAM wasn't run in that cell, and its energies at those charges are given the same changes. Any other charge takes the change of the nearest one that was repeated.", "As the Fermi level rises through the gap, the defect's charge goes from +2 to +1, then 0. (+2/+1) lies 0.47 eV above the valence-band top and 1.97 eV below the conduction-band bottom. (+1/0) lies 1.07 eV above the valence-band top and 1.37 eV below the conduction-band bottom. No negative state was found to be stable in the gap.", "Counting from the valence-band top, the study from r²SCAN's energies, in HSE06's gap of 2.2 eV, has (+2/+1) at 0.45 eV; (+1/0) at 1.13 eV. That puts (+2/+1) 1.78 eV and (+1/0) 1.10 eV below HSE06's conduction-band bottom.", "At a charge of +2, it has 3 C at 1.86 to 2.15 Å and 2 Si at 2.18 Å. At a charge of +1, with one unpaired electron and 53% of the atoms' spin on one C and one Pd, it has 4 C at 1.96 to 2.23 Å and 3 Si at 2.14 to 2.32 Å. At a charge of 0, it has 4 C at 2.07 Å and 6 Si at 2.31 Å.", "At a charge of +4 it can rearrange, but the best such structure that was found misses being stable by 0.03 eV where it comes nearest: it has 4 Si at 2.23 to 2.26 Å, and one C atom has moved 3.0 Å away from it, and two C have formed a bond of 1.27 Å.", "The defect's own relaxation in DD-RSH-CAM gained 0.04 eV at +4, 0.01 eV at +3, 0.02 eV at +2, 0.01 eV at +1 and 0.01 eV at 0.", "At a charge of +1 the defect can capture an electron from the conduction-band bottom, which frees 1.37 eV. The atoms then move, by 5.0 amu^½ Å in mass-weighted distance, and give 0.57 eV to phonons, so the emission peaks at 0.80 eV. Of that relaxation, 0.11 eV is the correction for the cell's size, mostly for the ions' polarisation beyond it. The motion and its forces are only those within the cell. By the forces that set off that motion, the phonons' mean energy is 58 meV. That makes the band 0.43 eV wide at half its height in the cold, and 0.48 eV at 300 K. The two states' parabolas cross 0.28 eV up, which is the classical barrier to capture without light. Any error in DD-RSH-CAM's gap passes into these energies. Stiff modes rule the phonons' mean energy, and far softer ones the atoms' motion, so that Huang–Rhys factor can't be trusted. This isn't the light of a transition within Pd's own d or f shells, which wasn't calculated. This hybrid's light, as it's calculated here, wasn't checked against measurement.", "Where Pd has a partly filled d or f shell, its levels are less sure, since its starting structures and spins come mostly from semilocal functionals, and a hybrid too can misplace such a shell. No run was made at a negative charge, since the search stops where PBEsol shows no level of the defect's own for more electrons, so such a state isn't ruled out.", "The search can miss holes that are trapped on separate anions, and the hybrid was given a further start for them only where its notes say so, on one choice of atoms. So a state with several holes may lie lower than any here, by some tenths of an eV or more, which would move or add levels on the valence band's side."]}, "run_times": ["HSE06 single point, with a search for lower states, in our DFT code (72 atoms): 85 s on 8 vCPUs (AMD EPYC).", "HSE06 relaxation, with a search for lower states, in our DFT code (72 atoms): 34 s on 8 vCPUs (AMD EPYC).", "HSE06 band edges of the host in our DFT code (2 atoms): 5 s on 16 vCPUs (AMD EPYC).", "HSE06 relaxation, with a search for lower states, in our DFT code, 5 runs (73 atoms): 13 to 20 s each on one H200.", "DD-RSH-CAM single point, with a search for lower states, in our DFT code (72 atoms): 107 s on 8 vCPUs (AMD EPYC).", "DD-RSH-CAM relaxation, with a search for lower states, in our DFT code (72 atoms): 48 s on 8 vCPUs (AMD EPYC).", "DD-RSH-CAM band edges of the host in our DFT code (2 atoms): 7 s on 16 vCPUs (AMD EPYC).", "DD-RSH-CAM relaxation, with a search for lower states, in our DFT code, 5 runs (73 atoms): 19 to 39 s each on one H200.", "HSE06 relaxation, with a search for lower states, in our DFT code, 2 runs (73 atoms): 13 to 16 s each on one H100.", "HSE06 single point, with a search for lower states, in our DFT code (73 atoms): 9 s on one H200.", "DD-RSH-CAM relaxation, with a search for lower states, in our DFT code, 2 runs (73 atoms): 20 to 25 s each on one H100.", "DD-RSH-CAM single point, with a search for lower states, in our DFT code (73 atoms): 21 s on one H200.", "HSE06 single point of a reference in our DFT code (1 atoms): 27 s on 8 vCPUs (AMD EPYC).", "r²SCAN single point, with a search for lower states, in our DFT code, 4 runs (72 to 73 atoms): 36 to 63 s each on 8 vCPUs (AMD EPYC, Intel Xeon).", "r²SCAN single point of a reference in our DFT code (1 atoms): 3 s on 8 vCPUs (AMD EPYC).", "G₀W₀ of the host in our DFT code (2 atoms): 5 s on 16 vCPUs (AMD EPYC).", "G₀W₀ of a doped supercell in our DFT code, 2 runs (73 atoms): 21 to 32 s each on 16 vCPUs (AMD EPYC, Intel Xeon)."]}